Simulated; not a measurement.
{"molecule": "Al(CH2Ph)Cl2", "what": "The cross section and rate for the ionisation of (benzyl)dichloroaluminium by electrons, with its polarisability, in the gas", "formula": "C7H7AlCl2", "ligands": {"CH2Ph": "benzyl"}, "about": "Each species is calculated as one molecule in vacuum, in its lowest form found. Molecules are chosen to fill series, and some have never been made.", "series": ["The ions of M(CH2Ph)Cl2, in the gas", "The ions of AlCl2X, in the gas"], "method": {"structure": "The lowest form found of the neutral, a singlet, from starts that the learned potential OrbMol-v2 proposed. It was relaxed in ωB97X-D3(BJ), in PySCF.", "cross_section": "The binary-encounter-Bethe (BEB) model of Kim and Rudd (Phys. Rev. A 50, 3954), a formula with no fitted constant, on the binding and kinetic energies of Hartree–Fock orbitals from PySCF 2.15.1. Those are in def2-TZVP. The level with the largest share (98%) of the orbital that ωB97X-D3(BJ)'s ion lacks is moved to ωB97M-V's vertical ionisation energy, as is any that lies above that, and the others keep Hartree–Fock's energies, which are often too deep. The rates depend strongly on those levels, so they're rougher than the peak. It's the total over all the ions that a collision gives, but leaves out excitation followed by autoionisation. Orbitals of like energies are listed together. Atoms beyond Ne have that basis uncontracted, and SBKJC core potentials, after Huo and Kim (Chem. Phys. Lett. 319, 576). Ionisation from those cores is left out.", "on_G₀W₀'s_levels": "The same sum, on ωB97X-D3(BJ)'s orbitals in that basis, with their binding energies from PySCF's G₀W₀ (density-fitted, by analytic continuation), and with no level moved. Each estimates a band of the photoelectron spectrum, without spin–orbit coupling, though beyond about 20 eV a real band often breaks up into satellites. Levels that DFT puts deeper than 40 eV only keep DFT's energies, and are marked so. A level's make-up is Löwdin's, in the free atoms' orbitals.", "dipole_and_polarisability": "ωB97M-V without its VV10 term, in PySCF, with all electrons in x2c-TZVPPall and diffuse functions. The polarisability is the electronic part alone, from the dipole in small static fields."}, "checks_against_measurements": ["On 13 measured peak cross sections of main-group molecules (etchants, CO2 and halides of Si, Ga, Ge and Sn), BEB on Hartree–Fock's levels is off by a mean of 1.54 Å² (20.6%), and it misses the limits that were set beforehand (20% in values, 50% in their differences, and 85% of those with the right sign). Its mean signed error is -9.8%, and its largest is 3.71 Å². Its differences between related molecules are 38% off, and 10 of the 11 that are clearly not zero have the right sign. On those 13, BEB on G₀W₀'s levels is off by 22.7%, and misses the limits too. On 7 more (alcohols, oxides of nitrogen and C2H2), which are too few to judge, the two are off by 12.5% and 20.6%, or 16.1% and 19.5% with a rough value for SiMe4.", "The rates, and the cross sections away from the peak, aren't checked.", "On 240 measured photoelectron bands up to 20 eV, of 50 small closed-shell molecules with no metal (matched in order), G₀W₀ is off by a mean of 0.24 eV (1.6%) and at most 1.0 eV, which passes the limit of 3% that was set beforehand. On 58 measured first bands of closed shells, many with heavy atoms, G₀W₀ is off by a mean of 0.15 eV (1.3%) and at most 0.5 eV, which passes the limit of 3% that was set beforehand. Radicals' aren't checked.", "On 16 measured polarisabilities (of hydrides, halides, three metallocenes and OsO4), ωB97M-V is off by a mean of 0.31 Å³ (3.6%), which passes the limit of 6% that was set beforehand, as do its trends. It had no case like this one, so this counts as unchecked."], "vertical_ionisation_energy_eV": {"ωB97M-V": 8.66, "PBE0-D3(BJ)": 8.55, "r²SCAN-D4": 8.45, "B2GP-PLYP-D3(BJ)": 8.71, "CCSD(T)": 8.79}, "Hartree–Fock_orbitals_[binding_eV,kinetic_eV,electrons]": [[8.8, 29.2, 2, "moved to the ionisation energy"], [9.4, 27.9, 2], [12.1, 27.5, 2], [12.4, 23.9, 2], [12.7, 22.7, 2], [13.2, 21.7, 4], [13.5, 36.4, 4], [14.0, 24.0, 2], [14.5, 24.9, 2], [15.1, 30.0, 2], [15.7, 31.5, 2], [16.1, 32.2, 2], [16.2, 20.1, 2], [17.5, 34.8, 4], [19.0, 26.8, 2], [21.8, 38.2, 2], [22.7, 38.2, 2], [25.3, 38.3, 2], [27.8, 42.1, 2], [28.6, 39.5, 2], [29.4, 14.4, 4], [31.6, 38.8, 2], [305.9, 435.9, 14]], "BEB_cross_section_Å²": {"10 eV": 0.361, "12 eV": 1.1, "15 eV": 3.32, "20 eV": 8.5, "30 eV": 15.9, "50 eV": 22.0, "70 eV": 23.2, "100 eV": 22.4, "200 eV": 17.5, "500 eV": 10.2, "1000 eV": 6.13}, "its_peak": {"eV": 72, "Å²": 23.2}, "BEB_rate_coefficient_for_Maxwellian_electrons_m³_per_s": {"kT = 2 eV": {"value": 6.5e-16, "with_the_methods'_highest_and_lowest_ionisation_energies": [6.3e-16, 7e-16]}, "kT = 3 eV": {"value": 4.9e-15, "with_the_methods'_highest_and_lowest_ionisation_energies": [4.8e-15, 5.1e-15]}, "kT = 5 eV": {"value": 3.1e-14, "with_the_methods'_highest_and_lowest_ionisation_energies": [3.1e-14, 3.2e-14]}, "kT = 10 eV": {"value": 1.6e-13, "with_the_methods'_highest_and_lowest_ionisation_energies": [1.6e-13, 1.6e-13]}}, "on_G₀W₀'s_levels": {"G₀W₀_levels_[binding_eV,kinetic_eV,electrons,make-up]": [[8.8, 31.1, 2, "90% C 2p"], [9.4, 30.0, 2, "98% C 2p"], [11.4, 28.8, 2, "57% C 2p, 37% Cl 3p"], [11.8, 24.3, 2, "96% Cl 3p"], [12.0, 22.9, 2, "99% Cl 3p"], [12.4, 25.6, 2, "66% Cl 3p"], [12.4, 27.4, 2, "56% C 2p, 29% Cl 3p"], [12.4, 32.7, 4, "48% C 2p, 30% Cl 3p"], [13.3, 24.3, 2, "82% Cl 3p"], [13.3, 26.1, 2, "71% C 2p"], [13.9, 30.9, 2, "60% C 2p, 27% H 1s"], [14.3, 31.8, 2, "67% C 2p"], [14.6, 33.1, 2, "72% C 2p, 24% H 1s"], [15.1, 19.9, 2, "43% Cl 3p, 31% C 2p"], [15.8, 34.8, 4, "65% C 2p, 22% H 1s"], [17.2, 27.5, 2, "61% C 2p, 27% H 1s"], [19.2, 38.6, 2, "51% C 2p, 28% C 2s"], [19.9, 38.7, 2, "53% C 2p, 29% C 2s"], [21.9, 39.4, 2, "47% C 2s, 29% C 2p"], [23.7, 42.9, 2, "59% C 2s, 27% C 2p"], [24.4, 40.1, 2, "59% C 2s, 25% C 2p"], [25.0, 14.4, 4, "84% Cl 3s"], [26.7, 39.3, 2, "72% C 2s"], [279.9, 435.4, 14, "99% C 1s", "DFT's"]], "BEB_cross_section_Å²": {"10 eV": 0.317, "12 eV": 1.1, "15 eV": 4.15, "20 eV": 10.2, "30 eV": 18.6, "50 eV": 25.1, "70 eV": 26.1, "100 eV": 25.1, "200 eV": 19.4, "500 eV": 11.2, "1000 eV": 6.71}, "its_peak": {"eV": 70, "Å²": 26.1}, "BEB_rate_coefficient_for_Maxwellian_electrons_m³_per_s": {"kT = 2 eV": 7.3e-16, "kT = 3 eV": 5.8e-15, "kT = 5 eV": 3.7e-14, "kT = 10 eV": 1.9e-13}, "agreement": "Its first level, at 8.78 eV, is 1% above ωB97M-V's vertical ionisation energy. Its peak is 13% above that on Hartree–Fock's levels, and its rate at kT = 3 eV is 17% above theirs."}, "in_ωB97M-V": {"dipole_moment_D": 2.01, "mean_polarisability_Å³": 19.7}, "atoms_in_ωB97X-D3(BJ)_Å": "Al 0.000 0.000 0.000; C -2.195 0.501 2.537; C -3.288 1.330 2.790; C -3.140 2.719 2.767; C -1.889 3.270 2.484; C -0.795 2.441 2.231; C -0.927 1.042 2.264; C 0.242 0.143 1.913; H -2.321 -0.586 2.555; H -4.264 0.886 3.008; H -3.997 3.368 2.965; H -1.761 4.356 2.460; H 0.181 2.883 2.007; H 0.163 -0.831 2.416; H 1.201 0.611 2.178; Cl 0.846 1.394 -1.300; Cl -1.234 -1.466 -0.823", "run_times": ["ωB97X-D3(BJ) relaxations of a neutral species, with its vibrations, and its single points in four functionals and with spin–orbit coupling, and its ions at that structure, its Hartree–Fock orbitals and its dipole in small fields, in PySCF (17 atoms): 1,021 s on 8 vCPUs (AMD EPYC).", "ωB97X-D3(BJ) single points of a neutral and its cation, with the neutral's Hartree–Fock orbitals and G0W0 levels, in PySCF (17 atoms): 277 s on 8 vCPUs (AMD EPYC)."]}